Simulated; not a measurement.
{"formula": "LuB12", "space_group": "Fm-3m", "property": "orbital make-up of the electronic states", "method": {"name": "r²SCAN, with Löwdin's projections of the states", "program": "our DFT code", "known_error": "In our tests on 61 crystals, our DFT code and VASP agreed within 0.05 eV on a centre and 1 point on a share nine times in ten, but another choice of orbitals often changes a share by 10 to 60% of itself, and typically moves a centre by 0.1 eV, or by 0.3 for an early metal's d and 0.7 for a metal's p."}, "notes": ["Our DFT code projects the states on free atoms' orbitals, made orthogonal by Löwdin's method, and our own script averages over energy, so counts and shares are approximate.", "A shell's centre is the mean energy of the middle 80% of its filled states, over all its element's atoms, and its marks are the means around their 10% and 90% points. Its count includes its share of the bonds, so a formally empty shell has one too.", "Energies are from the Fermi level, and states are counted down to −12 eV, or −17 for Lu 5d and B 2p. A shell may have gaps between its marks, so its centre is a mean and needn't be a level. Weight in a distant band can pull a mark far out, and the centre too.", "Densities of states are of both spins, and are converged to about 5%, except beside narrow peaks and in dips. Those at the Fermi level are averaged over about 0.1 eV, so beside a steep edge they take in its tail.", "The rest of the states lies in shells that aren't named, such as most elements' outer s, or in no orbital, as between the atoms. Most metals' empty p shells aren't projected on, so their neighbours' counts and shares take in part of that weight.", "The d shell of Lu is wide enough to take in part of the neighbours' states, so its weight in the filled states and at the Fermi level can be too high.", "r²SCAN puts Lu's filled 4f levels too high, so their centre is too shallow.", "These states are calculated without spin–orbit coupling, which would split Lu 4f."], "structure": {"cell": {"a": 7.443}, "sites": [["Lu", "4a", 0, 0, 0], ["B", "48i", 0.5, 0.1692, 0.1692]], "relaxed_in": "r²SCAN", "starting_structure": "a calculated one from the Materials Project"}, "values": {"filled_shells": {"Lu 5d": {"electrons_per_atom": 2.0, "centre_eV": -4.98, "lower_mark_eV": -11.5, "upper_mark_eV": -1.1}, "Lu 4f": {"electrons_per_atom": 14.0, "centre_eV": -4.82, "lower_mark_eV": -5.0, "upper_mark_eV": -4.7}, "B 2p": {"electrons_per_atom": 2.4, "centre_eV": -5.3, "lower_mark_eV": -11.2, "upper_mark_eV": -1.9}}, "states_at_the_fermi_level_per_eV_per_atom": 0.072, "mean_states_per_eV_per_atom_in_ranges_from_the_fermi_level": {"−1.5 to 0 eV": 0.091, "−0.3 to 0 eV": 0.069, "0 to 0.3 eV": 0.077, "0 to 1.5 eV": 0.093}, "shares_at_the_fermi_level_percent": {"B 2p": 74, "Lu 5d": 22, "Lu 4f": 1, "the rest": 4}, "states_at_the_fermi_level_per_eV_per_atom_of_its_element": {"Lu 5d": 0.2, "Lu 4f": 0.006, "B 2p": 0.058}}, "ground_state": {"method": "r²SCAN", "program": "our DFT code", "energy_above_hull_meV_per_atom": 0, "magnetic_order": "none"}, "notes_on_the_results": {"notes": ["Within 1.5 eV of the Fermi level the density of states, per eV and atom and averaged over about 0.1 eV, is highest (0.21) at the lower end of that range. Within 1.5 eV of the Fermi level it is lowest (0.047) at −0.90 eV."]}, "run_times": {"this_property": ["Our DFT code, r²SCAN single point with density of states (13 atoms, 8×8×8 k-mesh, 15×15×15 k-mesh for the density of states): 14 s on 4 vCPUs (AMD EPYC)."]}}